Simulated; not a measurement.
{"formula": "MgPt3Ga3", "space_group": "R-3", "property": "plasma frequency and Fermi velocity", "method": {"name": "r²SCAN", "program": "The DFT code and BoltzTraP2 26.3.1", "known_error": "In our tests on 28 metals, its plasma frequencies missed the measured ones by 13% in the median and were mostly too high, most of all in the magnets Fe and FeSn, at 1.7 and 2.6 times the measured."}, "notes": ["BoltzTraP2 interpolated the bands from 1150 irreducible k-points. The sums over the Fermi surface are at 300 K, without spin–orbit coupling. The plasma frequency is Drude's, unscreened. All electrons are taken to have one mean free path λ, which isn't calculated. Correlations that make electrons heavier are left out."], "values": {"plasma_frequency_eV": 3.41, "rms_fermi_velocity_1e5_m_per_s": 5.3, "resistivity_times_mean_free_path_1e-16_ohm_m2": 24.6, "lowest_plasma_frequency_eV": 3.13, "highest_plasma_frequency_eV": 3.54, "resistivity_times_mean_free_path_along_best_axis_1e-16_ohm_m2": 23.1, "resistivity_times_mean_free_path_along_worst_axis_1e-16_ohm_m2": 28.2}, "structure": {"cell": {"a": 6.764, "c": 17.256}, "sites": [["Mg", "6c", 0, 0, 0.1617], ["Pt", "18f", 0.0084, 0.2588, 0.5665], ["Ga", "18f", 0.0191, 0.4078, 0.3811]], "relaxed_in": "r²SCAN", "starting_structure": "a calculated one from the Alexandria database"}, "ground_state": {"method": "r²SCAN", "program": "dft", "energy_above_hull_meV_per_atom": 25, "magnetic_order": "none"}, "notes_on_the_results": {"notes": ["The plasma frequency is 3.54 eV in the ab plane and 3.13 along c, with a root mean square of 3.41. On their own k-mesh, these sums have 0.26 states per eV and atom at the Fermi level.", "The resistivity times λ is 23.1 × 10⁻¹⁶ Ω m² in the ab plane and 28.2 along c, with a harmonic mean of 24.6."]}, "run_times": {"this_property": ["r²SCAN single point with band energies, 7 runs (14 atoms, 6×6×6 k-mesh): from 11 s (bands at 60 k-points) to 50 s (bands at 1,150 k-points) on 16 vCPUs (AMD EPYC), summing to 3.3 min.", "BoltzTraP2, band interpolation and Boltzmann transport, 4 runs (14 atoms, 5 bands): from 6 s (60 irreducible k-points) to 13 s (1,150 irreducible k-points) on 4 vCPUs (AMD EPYC), summing to 31 s.", "Together these used 55 vCPU-minutes."]}}